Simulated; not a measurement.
{"formula": "AuZn2Ga", "space_group": "P2_1/m", "property": "Bader charges", "method": {"name": "r²SCAN, with Bader's analysis of the density", "program": "our DFT code", "known_error": "In our tests on over 100 crystals, our DFT code's and VASP's mean charges of an element differed by 0.01 e in the median, and by about 0.3 e at most, in perchlorates, where our DFT code's match a calculation with all the electrons."}, "notes": ["A Bader charge is not an oxidation state: in a salt it's usually smaller, and in an alloy it also counts how the atoms share the space.", "Our own script averages the atoms' charges, and gives any maximum of the density on a bond between two like atoms of a non-metal or metalloid to those atoms.", "Electrons between the atoms, as in an electride, count as an atom's unless the density has a maximum there.", "The values leave out spin–orbit coupling."], "values": {"mean_charges_e": {"Au": -0.9, "Zn": 0.26, "Ga": 0.38}, "mean_basin_volumes_Å3": {"Au": 21.8, "Zn": 14.4, "Ga": 15.9}}, "structure": {"cell": {"a": 3.357, "b": 8.488, "c": 4.791, "beta": 103.18}, "sites": [["Au", "2e", 0.1683, 0.25, 0.4598], ["Zn", "4f", 0.3479, 0.5204, 0.7337], ["Ga", "2e", 0.7801, 0.25, 0.9129]], "relaxed_in": "r²SCAN", "starting_structure": "a calculated one from the Alexandria database"}, "ground_state": {"method": "r²SCAN", "program": "our DFT code", "energy_above_hull_meV_per_atom": 80, "magnetic_order": "none"}, "run_times": {"this_property": ["Our DFT code, r²SCAN single point with Bader charges (8 atoms, 650 k-points): 15 s on 16 vCPUs (AMD EPYC)."]}}